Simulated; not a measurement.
{"film": "NiAl", "face": "NiAl(110)", "precursor": "Ni(CO)4", "co_reactants": ["Al(C2H5)3"], "about": "A calculated cycle of thermal atomic layer deposition (ALD), in growth on one face of the film itself, so it says nothing of nucleation on another material. Its values are calculated, and use a measurement only where they say so. The precursor and the process may never have been tried, and volatility wasn't calculated. * marks an adsorbed species, (g) a gas and (s) a solid. Formulas show which atoms are joined, and no multiple bonds.", "caveat": "In rev-vdW-DF2's tests of this slab with Cl, CO and an adatom, a finer k-mesh than the energies' moved an energy of adsorption by up to 0.02 eV (1.2%), a wider cell (where the site was the same) by 0.01 eV (1.1%), and more held layers by 0.04 eV (2.9%), where the percentages are of those energies' mean size.", "series": ["Thermal ALD on NiAl(110) with Al(C2H5)3, in which the metal's precursor changes", "Thermal ALD on NiAl(110) from Ni(CO)4, in which the co-reactant changes", "Thermal ALD from Ni(CO)4 and Al(C2H5)3, in which the film or its face changes"], "conditions": "Ni(CO)4 at 10 Pa for 2 s, then Al(C2H5)3 at 100 Pa for 10 s, each followed by 5 s in vacuum. Single Al(C2H5)3 units are in equilibrium with larger molecules, which are taken to land as such units with no barrier.", "method": {"slab": "The slab was cut from the crystal at rev-vdW-DF2's lattice (a = 2.881 Å), and is 6.2 Å thick, with its lowest 50% of atoms held and Al and Ni outermost. In rev-vdW-DF2 it had the lowest surface energy of 8 endings of 5 low-index faces that aren't polar, each in its smallest cell, at chemical potentials midway between those of the film's equilibria with its two neighbouring solids.", "dft": "Plane-wave PAW DFT in our DFT code. Each adsorbed fragment and each step was calculated alone on a slab about 11 to 14 Å wide. Learned potentials proposed poses and paths, and rev-vdW-DF2 gave the structures and the adsorbates' harmonic vibrations. r²SCAN+rVV10, optB88-vdW and RPBE are single points on those. optB88-vdW is close kin to rev-vdW-DF2, so their agreement shows little. RPBE has no dispersion, and can leave a molecule unbound on those structures, which acts as a false barrier to its landing, so its kinetics means little for bulky precursors.", "network": "The steps were listed by rule: the loss of each ligand, the scissions of small fragments, chosen transfers of H and of ligands, and the ways to volatile products. A step outside that list may be faster. A metal complex or silane that any of our cycles doses is taken only in the pose in which it lands, even where a step makes it on the face. Some have a form that is lower by 0.2 to about 2 eV, so such a step can be far too slow. No step here joins C* to C2*, which can matter. The co-reactant by itself runs on all this cycle's steps, which depend on the precursor's ligands, so its own deposit, and whether growth counts as self-limited, can differ greatly between cycles on one face.", "rates": "Harmonic transition-state theory, on the adsorbates' own modes less a saddle's lowest, with those under 50 cm⁻¹ raised to that, and ideal gases with their full entropy. There's no tunnelling, and equivalent paths count once. Diffusion and a molecule's landing in its adsorbed state are assumed to have no barrier. An atom joins or leaves a solid, with no barrier, as a bare adatom. On a flat face a lone one usually lies well above the solid, so the last ligand may leave more easily at a real step or island. A metal atom can also do so with one of the face's O, as at a kink, and in a further run with one halogen. Either can give etching, which may or may not be real. Where DFT's layers of a compound film's own elements, or of Al or Zn, gather into islands, atoms also pass straight between those and the solids, which can speed etching as well as growth, though a step's values are a lone adatom's. Other atoms first have to leave theirs.", "simulation": "Our own mean-field rate equations, with 15 sites a nm² and nothing fitted to measurements, ran from the clean face for up to 100 cycles. Residues can go on building up for thousands, so even a growth that isn't marked as still changing may later fall, or stop. By-products never return, one with a metal, Si or B but no C or H leaves no faster than its vapour pressure in that functional allows (where it isn't also a reactant, and the calculated solids and 100 Pa of O2 can make it up; RPBE's is often many powers of ten above the others', and can give false etching), and the face keeps its structure. In a cycle, residues stay on top and block the face, and a solid that their chemical potentials favour is only noted. The precursor was also run by itself, on the steps that all its cycles on this face share, and once more with its metal's carbides, nitrides, oxides and phosphides free to grow and one atomic layer of the film within reach. Any carbon of its own can also become graphite, with no barrier, in a third such run, and in no other. In those three its own O, and its N except on a nitride, are crowded as its other fragments are. No other solid has a surface of its own, so the model can miss the growth of an oxide that ends a real window. The cycles ended sooner only where they repeated exactly, or were very slow to integrate. Any others are marked as still changing if their deposit varied by over 5% plus 0.005 atoms a nm² in the last 30, unless they swing. A swing's mean can depend on the time steps. The metal and each calculated compound of the film's two elements can grow, with no barrier to nucleation or to mixing, though a bare metal atom reaches a compound only through its pure solid, and one atomic layer of the earlier film can react in each cycle, or in the whole of a reactant's run by itself. Many windows rest on that depth. Bare foreign adatoms that are under 1e-20 a site name no solid, unless the face also holds islands of them, or bare carbon chains.", "crowding": "A fragment's binding weakens as in DFT's layers of it, or of one with the same two or more atoms other than H, and steeply beyond the densest, which a small cell can make too sharp for a large ligand. Any other, and NH3, is raised by the layer's spreading pressure times its van der Waals footprint, and if it's volatile by at most its binding. Any attraction in DFT's layers is left out, unless single atoms gather into islands. A gas with a calculated vapour pressure counts as volatile above 1e-4 Pa, a sharp switch that can itself start or stop the growth. Only this cycle's own layers lend their curves, so another cycle on this face may crowd the same fragment differently. A molecule that may lie on top of the layer takes almost no room, so one that evaporates slowly can pile up past a layer. A metal complex's saddle is raised as its reactants are, and any other by the mean of its two sides. There are no hydrogen bonds between unlike species, so NH3 and H2O are hindered too much. In 5678 of our rev-vdW-DF2 calculations of a fragment or a saddle in a layer of another, made after this rule was chosen, the mean rise was 0.52 eV, and 0.80 eV by this rule, whose mean error was 0.50 eV (77% of the rises' mean size). 40% of those layers were of O, CO, Cl or F, and 75% on pure metals. A full layer can jam, since a step's products need their whole size in it, which can give a false lack of growth. Growth can be very sensitive to those sizes: making one residue 7% smaller cut one cycle's a hundredfold, and giving fragments that differ only in H their own sizes, in place of one, moved some onsets by over 200 K, in several functionals alike. The model also assumes that H crowds only H, that bare metal atoms crowd only each other, that a co-reactant's own O, N, halogen, Si, B, Al or Zn species crowd only each other (but for O beside a halide or oxide precursor), and that all the rest crowd each other. In DFT's layers those groups do crowd each other. The assumption stands in for a real layer's defects and for reactions on top of it, so the groups' amounts can add up to more than a real face holds. One further run has a single group."}, "checks_against_measurements": ["This model missed our pass mark against published processes (70% of each outcome right, and temperatures within 50 K, better than guessing their median and 75% in order). So did an earlier version, whose cases guided its changes. It ran at its own doses, on flat faces, and is fitted to no case, but wasn't built blind to any. Growth counted, self-limited or not, at any temperature that the paper tried, unless one foreign solid stayed favoured. The figures are rev-vdW-DF2's. Its new cases are too few for a pass. Of 6 processes that grew the metal, it grew it in 3, but all of those are just old cases with one more dose. In 6 that grew an oxide or a nitride, it grew no metal, but nothing else either. For 7 precursors, its temperatures of decomposition were a mean 219 K from the published ones (42% of the absolute temperature; +162 K with its sign), or 120 K (23%; +40 K) if their carbon can become graphite, against 85 K for guessing their median. Many of the published ones are only upper bounds, and one is disputed. On the old cases, which are no test of the changes, it grew the metal in 19 of the 24 that did (RPBE in 4, and rev-vdW-DF2 in 2 if every adsorbate crowds every other), and wrongly in 3 of the 11 that didn't. It was off by 78 K (16%; +58 K) in 18 lowest reported temperatures of growth, against 47 K for guessing, and by 267 K (50%; +255 K) in 8 of decomposition, or 126 K (24%; +37 K) with graphite, against 86 K. Temperatures outside 50 to 650 °C count as those ends, and without graphite 9 of the 15 precursors didn't decompose below 650 °C. Most of the processes that grew the metal burn the ligands of Ru, Rh or Ir, and none confirms the model's growth from a chloride, or of a silicide or an aluminide.", "Against the tabulated enthalpies of 26 whole reactions of 12 precursors (halides, carbonyls and RuO₄), for each molecule of precursor, the mean absolute error was 1.57 eV (47% of the mean size) in rev-vdW-DF2, 1.59 (47%) in r²SCAN+rVV10, 1.94 (57%) in optB88-vdW and 1.76 (52%) in RPBE. Every one was too far uphill in every method, so the methods' spread doesn't show this error. VASP repeated three of them in all but RPBE, and was a further 0.05 to 0.36 eV uphill (2% to 13% of the error). In rev-vdW-DF2, 93 differences between them of over 0.3 eV (5.1 on average) were 15% off, and 95% had the right sign. So rev-vdW-DF2 missed our pass mark (0.5 eV and 15%). For 3 that burn two precursors' ligands, the mean absolute error was 5.53 eV (8.9% of the mean size) in rev-vdW-DF2, 4.46 (7.1%) in r²SCAN+rVV10, 5.67 (9.1%) in optB88-vdW and 4.88 (7.8%) in RPBE. So rev-vdW-DF2 missed our pass mark (the same).", "Against 15 barriers of small molecules on Ru, Rh, Ir and NiAl, derived from measurements (three are those of functionals that match molecular beams, one of them RPBE), the mean absolute error was 0.41 eV (46% of the mean size) in rev-vdW-DF2, 0.50 (55%) in r²SCAN+rVV10, 0.35 (39%) in optB88-vdW and 0.16 (18%) in RPBE. On average rev-vdW-DF2 put the 7 from the gas 0.56 eV (77%) too low, the 5 splittings on the surface 0.29 eV (31%) too low and the 3 recombinations 0.28 eV (22%) too high. In rev-vdW-DF2, 29 differences between them of over 0.2 eV (0.87 on average) were 58% off, and 86% had the right sign. So rev-vdW-DF2 missed our pass mark (0.2 eV and 25%, with differences under 50% off and 85% right in sign). RPBE met it. Trends between faces are barely tested. No measured case had a halogen, a precursor or a large ligand, or was on Mo or a silicide.", "Against 9 binding energies of H, O and small molecules on Ru, Rh and Ir, derived from measurements, the mean absolute error was 0.33 eV (29% of the mean size) in rev-vdW-DF2, 0.49 (43%) in r²SCAN+rVV10, 0.33 (29%) in optB88-vdW and 0.29 (25%) in RPBE. In rev-vdW-DF2, all of them were too strong. RPBE's error is mostly that of NH₃ and two alkanes, which it binds too weakly or not at all. In rev-vdW-DF2, 7 differences between them of over 0.2 eV (0.61 on average) were 25% off, and 100% had the right sign. So rev-vdW-DF2 missed our pass mark (0.2 eV and 25%, with differences under 50% off and 85% right in sign). Trends between faces are barely tested. No measured case had a halogen, a precursor or a large ligand, or was on Mo or a compound."], "this_network": {"fragments": 40, "steps": {"with a saddle": 58, "with no saddle on their lowest proposed path": 1, "dropped, since a fragment of theirs falls apart by itself": 1}, "layers": 13}, "how_steps_are_given": "Each functional's list is the reaction energy and the barrier (electronic, in eV), and log10 of the rate constant per second at 200, 300 and 400 °C. All are for the bare face, and count from reactants that lie apart, so crowding changes them. A rate is the constant times each reactant's coverage, and a landing's is for one site at its dose's pressure. The bonds and the prefactor are rev-vdW-DF2's, and the prefactor goes with the electronic barrier at 300 °C. The lists of fastest steps rank only scissions, chosen transfers and desorption, and not additions or most other reverse steps, which may be faster.", "cycle": {"simulation": "rev-vdW-DF2's at 50 °C", "outcome": "unlimited growth, off the film's composition, with solid C favoured", "its last cycle's balance for each Ni atom, to two figures, without traces but with side reactions, which an endless supply of gas can make huge": "Ni(CO)4(g) → Ni(s) + 4 CO(g)", "route": "One closed route along that cycle's net flows, for one unit of Ni. Others run beside it, so its net reaction needn't be the balance. On balance this route takes up no Al(C2H5)3.", "net": {"reaction": "Ni(CO)4(g) → Ni(s) + 4 CO(g)", "electronic energy, and free energy at 200, 300 and 400 °C with each gas at 1 bar, in eV": {"rev-vdW-DF2": [2.85, 0.69, 0.28, -0.12], "r²SCAN+rVV10": [2.96, 0.81, 0.4, 0.0], "optB88-vdW": [2.76, 0.6, 0.19, -0.21], "RPBE": [2.65, 0.5, 0.09, -0.31]}, "agreement": "The functionals agree on the sign at 300 °C, where they differ by up to 0.31 eV, or 129% of its mean size.", "by_other_methods": {"about": "Enthalpy at 298 K, partly from measurement. The gases and the solid's free atoms are in each method, in Gaussians, with rev-vdW-DF2's vibrations. The atoms condense by their elements' measured enthalpies of sublimation (CRC Handbook, 2000), and a compound forms from its elements in rev-vdW-DF2. It has no spin–orbit coupling, whose lowering of a heavy atom would put deposition further downhill. No rate or simulation uses it. Against the tabulated enthalpies of 12 reductions of gaseous halides and oxides by H₂, the mean absolute error was 0.46 eV (20% of the mean size) in ωB97M-V, 0.55 (23%) in ωB97M(2) and 0.35 (15%) in CCSD(T). So ωB97M-V missed our pass mark (0.5 eV and 15%). On the 26 reactions by which the slabs' methods were checked, the mean absolute error was 0.72 eV (21% of the mean size) in ωB97M-V, 0.85 (25%) in ωB97M(2) and 0.32 (9.4%) in CCSD(T). On the 3 that burn ligands, the mean absolute error was 1.68 eV (2.7% of the mean size) in ωB97M-V, 1.68 (2.7%) in ωB97M(2) and 0.32 (2.1%) in CCSD(T) (on the 1 that gave a value). No scored case had Rh or Ir. The double hybrid ωB97M(2) can break down on Ni and Co complexes: it gives 4.0 eV for Ni(CO)4 → Ni + 4 CO, over twice CCSD(T)'s 1.9. No scored case had Co.", "enthalpy_at_25_°C_eV": {"CCSD(T)": 1.86, "ωB97M-V": 0.74, "ωB97M(2)": 4.01}}}, "doses": [{"dose": "Ni(CO)4", "sum": "Ni(CO)4(g) → Ni(s) + 4 CO(g)", "steps": [{"step": "Ni(CO)4(g) → Ni(CO)4*", "rev-vdW-DF2": [-1.73, 0.0, 3.8, 3.7, 3.7], "r²SCAN+rVV10": [-2.12, 0.0, 3.8, 3.7, 3.7], "optB88-vdW": [-1.66, 0.0, 3.8, 3.7, 3.7], "RPBE": [-0.4, 0.0, 3.2, 2.7, 2.3]}, {"step": "Ni(CO)4* → Ni(CO)3* + CO*", "note": "Its lowest proposed path had no saddle. Any further barrier is the height of a pose on that path over the lowest one.", "rev-vdW-DF2": [-0.43, 0.0, 13.0, 13.1, 13.1], "r²SCAN+rVV10": [-0.44, 0.0, 13.0, 13.1, 13.1], "optB88-vdW": [-0.4, 0.0, 13.0, 13.1, 13.1], "RPBE": [-0.5, 0.0, 13.0, 13.1, 13.1], "log10_prefactor": 13.1}, {"step": "Ni(CO)3* → Ni(CO)2* + CO*", "rev-vdW-DF2": [-0.02, 0.28, 9.8, 10.3, 10.7], "r²SCAN+rVV10": [0.02, 0.28, 9.7, 10.2, 10.6], "optB88-vdW": [-0.04, 0.28, 9.8, 10.3, 10.6], "RPBE": [-0.12, 0.29, 9.7, 10.2, 10.6], "bonds_at_the_saddle": "Ni–C 2.75 Å", "log10_prefactor": 12.7}, {"step": "Ni(CO)2* → Ni(CO)* + CO*", "rev-vdW-DF2": [0.39, 0.53, 7.2, 8.2, 8.9], "r²SCAN+rVV10": [0.39, 0.55, 7.0, 8.0, 8.8], "optB88-vdW": [0.38, 0.51, 7.5, 8.4, 9.1], "RPBE": [0.28, 0.47, 7.9, 8.8, 9.4], "bonds_at_the_saddle": "Ni–C 2.50 Å", "log10_prefactor": 12.9}, {"step": "Ni(CO)* → Ni* + CO*", "rev-vdW-DF2": [0.45, 0.68, 5.1, 6.3, 7.2], "r²SCAN+rVV10": [0.44, 0.65, 5.4, 6.6, 7.4], "optB88-vdW": [0.48, 0.73, 4.5, 5.9, 6.8], "RPBE": [0.55, 0.85, 3.2, 4.8, 5.9], "bonds_at_the_saddle": "Ni–C 2.75 Å", "log10_prefactor": 12.3}, {"step": "CO* → CO(g)", "times": "4", "rev-vdW-DF2": [1.29, 1.29, 2.7, 4.9, 6.4], "r²SCAN+rVV10": [1.47, 1.47, 0.7, 3.3, 5.0], "optB88-vdW": [1.23, 1.23, 3.2, 5.3, 6.8], "RPBE": [0.92, 0.92, 6.5, 8.0, 9.1], "log10_prefactor": 16.2}, {"step": "Ni* → Ni(s)", "reaction_energy_eV": {"rev-vdW-DF2": -0.96, "r²SCAN+rVV10": -1.2, "optB88-vdW": -0.92, "RPBE": -0.87}}]}]}, "competing_reactions": {"fastest_steps_of_each_reactant_and_ligand": {"Ni(CO)4*": [{"step": "Ni(CO)4* → Ni(CO)3* + CO*", "values": "as above"}, {"step": "Ni(CO)4* → Ni(CO)4(g)", "rev-vdW-DF2": [1.73, 1.73, -0.6, 2.5, 4.6], "r²SCAN+rVV10": [2.12, 2.12, -4.8, -1.0, 1.6], "optB88-vdW": [1.66, 1.66, 0.1, 3.0, 5.1], "RPBE": [0.4, 0.4, 13.0, 13.1, 13.1], "log10_prefactor": 17.7}], "Al(C2H5)3*": [{"step": "Al(C2H5)3* → Al(C2H5)2* + C2H5*", "rev-vdW-DF2": [-0.11, 11.1, 11.5, 11.8], "r²SCAN+rVV10": [-0.06, 0.19, 11.3, 11.7, 11.9], "optB88-vdW": [-0.11, 0.27, 10.5, 11.0, 11.3], "RPBE": [-0.32, 0.26, 10.6, 11.1, 11.4], "bonds_at_the_saddle": "Al–C 3.17 Å", "log10_prefactor": 13.4}, {"step": "Al(C2H5)3* → Al(C2H5)3(g)", "rev-vdW-DF2": [1.2, 1.2, 6.4, 8.5, 9.9], "r²SCAN+rVV10": [1.37, 1.37, 4.5, 6.9, 8.6], "optB88-vdW": [1.25, 1.25, 5.8, 8.0, 9.5], "RPBE": [-0.16, 0.0, 13.0, 13.1, 13.1], "log10_prefactor": 19.0}], "CO*": [{"step": "CO* → CO(g)", "values": "as above"}, {"step": "CO* → C* + O*", "rev-vdW-DF2": [-0.24, 1.56, -4.3, -1.5, 0.4], "r²SCAN+rVV10": [-0.36, 1.58, -4.5, -1.7, 0.3], "optB88-vdW": [-0.36, 1.53, -4.0, -1.3, 0.7], "RPBE": [0.26, 2.04, -9.4, -5.7, -3.1], "bonds_at_the_saddle": "C–O 1.81 Å", "log10_prefactor": 12.2}], "C2H5*": [{"step": "C2H5* → CH3CH* + H*", "rev-vdW-DF2": [0.35, 0.78, 5.6, 6.9, 7.7], "r²SCAN+rVV10": [0.12, 0.67, 6.9, 7.9, 8.6], "optB88-vdW": [0.5, 0.88, 4.5, 5.9, 6.9], "RPBE": [0.62, 1.0, 3.3, 5.0, 6.1], "bonds_at_the_saddle": "C–H 1.88 Å", "log10_prefactor": 13.7}, {"step": "C2H5* → C2H4* + H*", "rev-vdW-DF2": [0.06, 0.78, 5.2, 6.5, 7.3], "r²SCAN+rVV10": [-0.15, 0.64, 6.7, 7.7, 8.4], "optB88-vdW": [0.21, 0.94, 3.5, 5.0, 6.1], "RPBE": [0.27, 0.94, 3.5, 5.0, 6.1], "bonds_at_the_saddle": "C–H 1.50 Å", "log10_prefactor": 13.3}, {"step": "C2H5* → CH2* + CH3*", "rev-vdW-DF2": [0.75, 1.4, -1.8, 0.6, 2.4], "r²SCAN+rVV10": [0.45, 1.27, -0.5, 1.7, 3.3], "optB88-vdW": [0.91, 1.53, -3.2, -0.5, 1.4], "RPBE": [1.13, 1.62, -4.2, -1.3, 0.7], "bonds_at_the_saddle": "C–C 2.12 Å", "log10_prefactor": 12.9}]}, "the_precursor_alone": {"about": "One dose and purge of the precursor on the clean face at 400 °C, in rev-vdW-DF2's simulation.", "gases_given_off_less_taken_up_per_nm2": {"CO(g)": 620000, "Ni(CO)4(g)": -160000, "CO2(g)": 0.017}, "left_on_each_nm2": {"Ni*": 1.7, "O*": 0.59, "C2*": 0.23, "C*": 0.16}, "one_of_its_routes": "Ni(CO)4(g) → Ni(s) + 4 CO(g)", "steps": [{"step": "Ni(CO)4(g) → Ni(CO)4*", "values": "as above"}, {"step": "Ni(CO)4* → Ni(CO)3* + CO*", "values": "as above"}, {"step": "Ni(CO)3* → Ni(CO)2* + CO*", "values": "as above"}, {"step": "Ni(CO)2* → Ni(CO)* + CO*", "values": "as above"}, {"step": "Ni(CO)* → Ni* + CO*", "values": "as above"}, {"step": "CO* → CO(g)", "times": "4", "values": "as above"}, {"step": "Ni* → Ni(s)", "values": "as above"}]}, "by_thermodynamics": {"about": "Each reactant's most favourable overall reaction by itself or with the film, whatever its rate, among the calculated solids and this network's gases, by rev-vdW-DF2's free energy at 300 °C.", "Ni(CO)4": {"reaction": "49/6 NiAl(s) + Ni(CO)4(g) → 11/6 Ni5Al3(s) + 4/3 Al2O3(s) + 4 C(s)", "electronic energy, and free energy at 200, 300 and 400 °C with each gas at 1 bar, in eV": {"rev-vdW-DF2": [-13.51, -11.48, -11.09, -10.68], "r²SCAN+rVV10": [-14.37, -12.34, -11.94, -11.54], "optB88-vdW": [-14.27, -12.24, -11.84, -11.44], "RPBE": [-9.69, -7.66, -7.27, -6.86]}, "agreement": "The functionals agree on the sign at 300 °C, where they differ by up to 4.67 eV, or 44% of its mean size."}, "Al(C2H5)3": {"reaction": "2 NiAl(s) + Al(C2H5)3(g) → Ni2Al3(s) + 9/4 C(s) + 15/4 CH4(g)", "electronic energy, and free energy at 200, 300 and 400 °C with each gas at 1 bar, in eV": {"rev-vdW-DF2": [-2.68, -4.12, -4.39, -4.65], "r²SCAN+rVV10": [-2.75, -4.18, -4.45, -4.71], "optB88-vdW": [-2.64, -4.08, -4.34, -4.6], "RPBE": [-2.52, -3.95, -4.22, -4.48]}, "agreement": "The functionals agree on the sign at 300 °C, where they differ by up to 0.23 eV, or 5% of its mean size."}}, "decomposition_in_the_gas": {"method": "Single points in Gaussian bases in our DFT code, on PBE0-D3(BJ) structures, for the single steps that a search with the learned potential OrbMol-v2 found likeliest. Saddles have transition-state theory's rates, and bonds that break without one a ceiling, from rejoining at every collision. The rates are for 10 Pa of the vapour in 100 Pa of N2, and are forward ones alone, so less is lost where the products rejoin. Surfaces, chains and routes of several steps aren't counted, and can be far faster. Against 5 measured rates of silanes' and aluminium alkyls' eliminations at high pressure, the rates were off by a mean factor of 18.1 in ωB97M-V, 19.8 in PBE0-D3(BJ) and 86.0 in r²SCAN-D4. As free-energy barriers, in ωB97M-V, 8 differences between them of over 0.2 eV (0.68 on average) were 29% off, and 100% had the right sign. So ωB97M-V missed our pass mark (tenfold, with differences under 50% off and 85% right in sign). No transition metal's rate was checked, nor the slowing at low pressure. These rates aren't in the simulation.", "Ni(CO)4": {"fastest_at_400_°C": "Ni(CO)4 → Ni(CO)3 + CO", "doubts": ["Some of these results are doubtful; see the notes after them."], "log10 of a ceiling on the calculated channels' forward rate per second at 200, 300 and 400 °C": {"ωB97M-V": [4.4, 5.4, 6.0], "PBE0-D3(BJ)": [3.4, 4.7, 5.5], "r²SCAN-D4": [1.8, 3.6, 4.7], "ωB97M(2)": [0.3, 2.5, 3.9], "CCSD(T)": [2.6, 4.2, 5.1]}, "notes_on_the_results": {"doubts": ["ωB97M-V's energy of Ni(CO)4 → Ni(CO)3 + CO is 29 kJ/mol below CCSD(T)'s 131 (both electronic), so the main value is unsure."]}}, "Al(C2H5)3": {"fastest_at_400_°C": "Al(C2H5)3 → AlH(C2H5)2 + C2H4", "log10 of the calculated channels' forward rate per second at 200, 300 and 400 °C": {"ωB97M-V": [-1.5, 1.0, 2.8], "PBE0-D3(BJ)": [-0.8, 1.6, 3.3], "r²SCAN-D4": [0.5, 2.6, 4.2], "ωB97M(2)": [-2.0, 0.6, 2.4], "CCSD(T)": [-1.8, 0.8, 2.6]}}}}, "simulated_growth": {"about": "Simulated every 25 °C. Growth is the metal's atoms a nm² in the last cycle, and counts from 0.15. It's unlimited, as in chemical vapour deposition, if it's over 30 or if a dose of the precursor by itself still deposits over a quarter as much after 200 to 1,900 s of it, on the shared steps, which lack any traps or routes that this cycle's add. That deposit may then still be changing, by tenfold or more. What one reactant deposits otherwise is named at about that share, and etching is a net loss of the metal. Such rates assume an endless supply of gas. Self-limited growth needn't be saturated, since the cycle may clear the residues that stop a reactant by itself. A window is where growth is self-limited, the metal's share of the deposit is within 9 at.% of the film's, the precursor doesn't go on depositing with its residues, and no foreign solid is named. One is named only if it's favoured at the end of every dose (in unlimited growth, of the precursor's), among the elements and the incomplete set of compounds, nearly all binary, that were calculated. The face also has to hold over one atom a nm² of each of its foreign elements, even if only in whole ligands, so a solid may be favoured within a window too. Of several, the one that gains most for each of its atoms is named, though another may be more stable. All four functionals put every checked deposition from a halide, a carbonyl or RuO4 too far uphill, by about half of its enthalpy's mean size, so a lack of growth, or etching, may be false even where they agree.", "doubt": "Any metal from the precursor by itself grows at this compound face's rates, though it would soon cover the face, so such growth may be false. The precursor's carbon has no sink in the model's main runs, so any that stays shuts the face, and limits the growth by assumption. A lack of deposition by the precursor alone, or a window's upper end, is therefore no sign that it's stable. In the other limit, if its carbon can also become graphite with no barrier, which may be too easy, the precursor alone first goes on depositing at 50 °C in rev-vdW-DF2. Only bare C atoms and chains become graphite, so any other fragments can jam the face, and delay that by over 100 K.", "rev-vdW-DF2": {"outcomes": {"50 to 450 °C": "unlimited growth, off the film's composition, with solid C favoured", "475 °C": "unlimited growth, with solid C favoured", "500 °C": "unlimited growth, off the film's composition, with solid C favoured", "525 to 650 °C": "unlimited growth, off the film's composition, with solid C favoured; the co-reactant by itself, from the clean face, goes on depositing its own metal"}, "°C": [100, 150, 200, 250, 300, 350, 400], "Ni in a cycle": [15, 300, 820, 5400, 16000, 9700, 2400], "Al in a cycle": [0, 0.0063, 0.24, 4.4, 24, 37, 87], "Ni from the precursor alone, with no sink for its carbon": [14, 410, 6800, 63000, 170000, 160000, 160000], "Ni from the precursor alone, if its residues can form solids, and its carbon graphite, with no barrier": [14, 410, 6800, 63000, 170000, 160000, 160000], "atoms from Al(C2H5)3 alone, in one dose after a long exposure of the clean face": [0, 0, 0, 0.024, 0.13, 0.61, 2.4], "C left in broken ligands by its first dose": [0, 0, 0, 0, 0, 0.34, 0.61]}, "r²SCAN+rVV10": {"outcomes": {"50 °C": "no growth of NiAl, with solid C favoured", "75 to 400 °C": "unlimited growth, off the film's composition, with solid C favoured", "425 °C": "unlimited growth, with solid C favoured", "450 °C": "unlimited growth, off the film's composition, with solid C favoured", "475 to 550 °C": "unlimited growth, off the film's composition, with solid Al2O3 favoured; the co-reactant by itself, from the clean face, goes on depositing its own metal", "575 to 650 °C": "unlimited growth, off the film's composition, with solid C favoured; the co-reactant by itself, from the clean face, goes on depositing its own metal"}, "°C": [100, 150, 200, 250, 300, 350, 400], "Ni in a cycle": [3.3, 62, 180, 1200, 2600, 320, 23], "Al in a cycle": [0, 0, 0, 0.054, 0.54, 2.0, 6.1], "Ni from the precursor alone, with no sink for its carbon": [2.5, 72, 1400, 15000, 100000, 160000, 160000], "Ni from the precursor alone, if its residues can form solids, and its carbon graphite, with no barrier": [2.5, 72, 1400, 15000, 100000, 160000, 160000], "atoms from Al(C2H5)3 alone, in one dose after a long exposure of the clean face": [0, 0, 0, 0.023, 0.012, 0.03, 0.14], "still_changing_in_the_last_cycle": "550 °C", "C left in broken ligands by its first dose": [0, 0, 0, 0, 0, 0.044, 1.4], "at_50_°C_where_the_cycles_give_no_growth": {"left_on_each_nm2": {"Al(C2H5)*": 4.7, "Ni(CO)2*": 2.6, "Ni(CO)3*": 0.77, "C2H2*": 0.4}, "most_limiting_step": "CO* → CO(g), in the dose and purge of Ni(CO)4. Its barrier on the bare face is 1.47 eV. Made ten times faster both ways, it raises the growth a few cycles later from 0.031 to 0.14, the most of 4 tried that pile up no residue. Over the last 20 of 200 more cycles the mean growth is 0.14 with that haste, and 0.031 without."}}, "optB88-vdW": {"outcomes": {"50 to 425 °C": "unlimited growth, off the film's composition, with solid C favoured", "450 °C": "unlimited growth, with solid C favoured", "475 °C": "unlimited growth, off the film's composition, with solid C favoured", "500 to 650 °C": "unlimited growth, off the film's composition, with solid C favoured; the co-reactant by itself, from the clean face, goes on depositing its own metal"}, "°C": [100, 150, 200, 250, 300, 350, 400], "Ni in a cycle": [19, 410, 1000, 3400, 3100, 740, 100], "Al in a cycle": [0, 0.0065, 0.27, 0.44, 0.99, 3.7, 12], "Ni from the precursor alone, with no sink for its carbon": [18, 520, 8400, 74000, 170000, 160000, 160000], "Ni from the precursor alone, if its residues can form solids, and its carbon graphite, with no barrier": [18, 520, 8400, 74000, 170000, 160000, 160000], "atoms from Al(C2H5)3 alone, in one dose after a long exposure of the clean face": [0, 0, 0.0062, 0.019, 0, 0.025, 0.13], "C left in broken ligands by its first dose": [0, 0, 0, 0, 0, 0.24, 0.41]}, "RPBE": {"outcomes": {"50 to 225 °C": "unlimited growth, off the film's composition, with solid C favoured", "250 °C": "unlimited growth, off the film's composition", "275 to 600 °C": "unlimited growth, off the film's composition, with solid C favoured", "625 °C": "unlimited growth, off the film's composition, with solid C favoured; the co-reactant by itself, from the clean face, goes on depositing its own metal", "650 °C": "unlimited growth, with solid C favoured; the co-reactant by itself, from the clean face, goes on depositing its own metal"}, "°C": [100, 150, 200, 250, 300, 350, 400], "Ni in a cycle": [52, 880, 4600, 7700, 5400, 2600, 930], "Al in a cycle": [0, 0, 0, 0, 0, 0.0088, 0.02], "Ni from the precursor alone, with no sink for its carbon": [52, 890, 4600, 8100, 6400, 4200, 3000], "Ni from the precursor alone, if its residues can form solids, and its carbon graphite, with no barrier": [52, 890, 4600, 8100, 6400, 4200, 3000], "still_changing_in_the_last_cycle": "325 to 475 and 625 to 650 °C", "C left in broken ligands by its first dose": [0, 0, 0, 0, 0, 0, 0]}, "rev-vdW-DF2, if every adsorbate crowds every other": {"50 to 650 °C": "unlimited growth, off the film's composition, with solid C favoured"}}, "one_simulated_cycle": {"about": "Cycle 100 of rev-vdW-DF2's simulation at 50 °C, on each nm². Only the largest amounts are given.", "doses": [{"dose": "Ni(CO)4", "gases_given_off_less_taken_up": {"CO(g)": 0.93, "Ni(CO)4(g)": -0.24}, "left_after_its_purge": {"Al(C2H5)*": 4.7, "Ni(CO)2*": 3.9, "Ni*": 0.077, "CO*": 0.062}, "change_in_solids": {"Ni(s)": 0.15}}, {"dose": "Al(C2H5)3", "gases_given_off_less_taken_up": {"CO(g)": 0.032}, "left_after_its_purge": {"Al(C2H5)*": 4.7, "Ni(CO)2*": 3.8, "CO*": 0.21, "Ni*": 0.077}, "change_in_solids": {"Ni(s)": 0.094}}]}, "simulated_window_up_to_400_°C": {"rev-vdW-DF2": "none", "r²SCAN+rVV10": "none", "optB88-vdW": "none", "RPBE": "none", "agreement": "No functional has one.", "rev-vdW-DF2, if every adsorbate crowds every other": "none"}}